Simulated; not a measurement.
{"formula": "AgF", "space_group": "Fm-3m", "property": "the electronic and static permittivities, Born charges and optical vibrations at Γ", "method": {"name": "the dielectric response, starting from the crystal as relaxed in HSEsol", "program": "our DFT code", "run_in": "HSEsol", "as_run": ["Our DFT code calculated the response to a field and the vibrations at Γ by perturbation theory in HSEsol, for the relaxed crystal."], "by_quantity": ["birefringence: HSEsol, of the electrons alone, at long wavelengths; in size", "refractive index: HSEsol, of the electrons alone, at long wavelengths"], "in_general": "Perturbation theory gives the electronic permittivity and, except in most magnets, the Born charges. Where it can't take the ground state's functional, another stands in. Harmonic vibrations give the ions' part. Against measurements, r²SCAN's electronic permittivity was typically 5% off (HSE06's 2%), at worst 31% high or 66% low, and the top frequency 3%. Across 120 crystals, r²SCAN's static permittivity was typically 4% off below 20, and 21% above. Our DFT code gives the electrons' response and force constants. A repeat uses VASP. Our own scripts take slopes where runs give only forces or Berry phases, impose symmetry and sum rules, find the modes, and apply Gonze and Lee's formulas."}, "notes": ["Our DFT code calculated the response to a field and the vibrations at Γ by perturbation theory in HSEsol, for the relaxed crystal."], "structure": {"cell": {"a": 4.897}, "sites": [["Ag", "4a", 0, 0, 0], ["F", "4b", 0.5, 0.5, 0.5]], "relaxed_in": "HSEsol", "starting_structure": "a measured one from the Crystallography Open Database"}, "values": {"electronic_permittivity": 3.48, "static_permittivity": 9.8, "refractive_index": 1.867, "birefringence": 0, "lowest_optical_vibration_at_Γ_in_cm⁻¹": 181, "highest_vibration_at_Γ_without_the_longitudinal_shift_in_cm⁻¹": 181, "highest_vibration_at_Γ_with_the_longitudinal_shift_in_cm⁻¹": 305}, "notes_on_the_results": {"notes": ["Electronic permittivity ε∞, with the ions held: 3.48. Well below the gap and above the vibrations, the mean gives a refractive index of 1.867.", "Born charges in e, as means over directions: Ag +1.42, F −1.42.", "Static permittivity, with the ions free and the cell held: 9.82. The ions' part comes from the vibration at 181 cm⁻¹, whose kinetic energy is 85% F and 15% Ag.", "Optical vibrations at Γ, without the longitudinal shift, in cm⁻¹: 181* (×3). Those marked * are infrared-active. With the field that a long polar wave brings, the highest frequency in any direction is 305 cm⁻¹."]}, "run_times": {"this_calculation": ["Our DFT code, HSEsol DFPT Γ-point phonons with their ground state (2 atoms, 11×11×11 k-mesh): 52 s on 16 vCPUs (Intel Xeon).", "Our DFT code, HSEsol single point (2 atoms, 7×7×7 k-mesh): 5 s on 16 vCPUs (Intel Xeon).", "Our DFT code, HSEsol DFPT permittivity and Born charges with their ground state (2 atoms, 7×7×7 k-mesh, 8×8×8 k-mesh for the field's response in a reduced basis, 4×4×4 k-mesh for the exact exchange in that response): 31 s on 16 vCPUs (Intel Xeon).", "Together these used 23 vCPU-minutes."]}}